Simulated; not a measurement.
{"formula": "MnNi2Pt", "space_group": "I-4m2", "property": "Bader charges", "method": {"name": "r²SCAN, with Bader's analysis of the density", "program": "our DFT code", "known_error": "In our tests on over 100 crystals, our DFT code's and VASP's mean charges of an element differed by 0.01 e in the median, and by about 0.3 e at most, in perchlorates, where our DFT code's match a calculation with all the electrons."}, "notes": ["Sites are numbered by element in the order of the structure's list, and are given only where an element's atoms differ by 0.05 e or more.", "A Bader charge is not an oxidation state: in a salt it's usually smaller, and in an alloy it also counts how the atoms share the space.", "Our own script averages the atoms' charges, and gives any maximum of the density on a bond between two like atoms of a non-metal or metalloid to those atoms.", "Electrons between the atoms, as in an electride, count as an atom's unless the density has a maximum there.", "The values leave out spin–orbit coupling.", "The remaining notes are on the crystal's structure and ground state.", "r²SCAN can give a metal moments that are too large, or that the real one lacks, and can choose the wrong order."], "values": {"mean_charges_e": {"Mn": 0.89, "Ni": 0.04, "Pt": -0.96}, "charges_of_unlike_sites_e": {"Ni1": 0.08, "Ni2": -0.01}, "mean_basin_volumes_Å3": {"Mn": 9.8, "Ni": 11.1, "Pt": 18.0}}, "structure": {"cell": {"a": 3.678, "c": 7.413}, "sites": [["Mn", "2a", 0, 0, 0], ["Ni", "2b", 0, 0, 0.5], ["Ni", "2c", 0, 0.5, 0.25], ["Pt", "2d", 0, 0.5, 0.75]], "relaxed_in": "r²SCAN", "starting_structure": "a calculated one from the Alexandria database"}, "ground_state": {"method": "r²SCAN", "program": "our DFT code", "energy_above_hull_meV_per_atom": 84, "magnetic_order": "antiferromagnetic"}, "notes_on_the_results": {"notes": ["The remaining notes are on the crystal's structure and ground state.", "Another structure of this formula, one from OQMD in space group P4/mmm, lies 62 meV per atom below the crystal."]}, "run_times": {"this_property": ["Our DFT code, r²SCAN single point with Bader charges (8 atoms, 968 k-points, spin-polarised): 4.0 min on 4 vCPUs (Intel Xeon)."]}}